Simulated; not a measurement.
{"formula": "Fe(SeO3)2", "space_group": "P2_1/c", "property": "effective masses", "method": {"name": "r²SCAN+U without spin–orbit coupling or phonons, as the bare bands' conductivity masses, averaged over each edge's carriers at 300 K", "program": "The DFT code and BoltzTraP2 26.3.1", "known_error": "We have no test on magnets, whose masses depend strongly on the functional and the U."}, "notes": ["A carrier's mass is the harmonic mean over directions.", "The distance to the next band is the least at one k-point, among the states within 0.1 eV of the edge.", "A density-of-states mass is that of one band with both spins which would hold as many carriers.", "The moments are held in their order, which a real crystal may have lost at 300 K. Another order, even of nearly the same energy, can halve or double a heavy mass.", "These masses can depend strongly on the U, and with the same U two codes differed by a quarter in one of our tests. Real carriers in such a crystal may hop as small polarons, which are left out.", "Coordinates of k are in the reciprocal axes of the conventional cell.", "The remaining notes are on the crystal's structure and ground state.", "In our tests on oxides, the gap in r²SCAN with a U missed measured ones by 0.5 eV on average, and was about as often too wide as too narrow.", "r²SCAN+U can choose the wrong magnetic order, or give one to a crystal that really has none."], "caution": "Some of these results are doubtful; see the notes after them.", "values": {"electron_mass_mₑ": 2.4, "electron_masses_by_direction_mₑ": {"at 7° from c": 2.1, "at 7° from the normal to the bc plane": 2.5, "along b": 2.7}, "electron_density_of_states_mass_mₑ": 4.4, "effective_density_of_conduction_states_at_300_K_per_cm3": 2.3e+20, "conduction_bottom_at": "near k = (0.5, 0.37, −0.03)", "distance_to_the_next_conduction_band_of_its_spin_eV": 0.0, "distance_to_the_conduction_bottom_of_the_other_spin_eV": 1.53, "hole_mass_mₑ": 2.4, "hole_masses_by_direction_mₑ": {"at 18° from c": 1.7, "along b": 2.5, "at 18° from the normal to the bc plane": 4.0}, "hole_density_of_states_mass_mₑ": 1.7, "effective_density_of_valence_states_at_300_K_per_cm3": 5.7e+19, "valence_top_at": "Γ", "distance_to_the_next_valence_band_of_its_spin_eV": 0.27, "distance_to_the_valence_top_of_the_other_spin_eV": 0.47}, "structure": {"cell": {"a": 5.129, "b": 6.736, "c": 9.28, "beta": 123.83}, "sites": [["Fe", "2a", 0, 0, 0], ["Se", "4e", 0.3167, 0.1722, 0.8079], ["O", "4e", 0.2083, 0.0903, 0.249], ["O", "4e", 0.2821, 0.7156, 0.5789], ["O", "4e", 0.2879, 0.1639, 0.9853]], "relaxed_in": "r²SCAN+U (U = 2.5 eV on Fe)", "starting_structure": "a guess, made by putting other elements into another crystal's structure, and relaxing or resizing it with learned potentials"}, "ground_state": {"method": "r²SCAN+U", "program": "dft", "energy_above_hull_meV_per_atom": 85, "magnetic_order": "ferromagnetic"}, "notes_on_the_results": {"notes": ["HSE06 puts the conduction bottom near k = (0.5, 0.23, −1), so the electrons' masses may differ from these.", "The gap of these bands, 0.22 eV, is well under HSE06's, 1.14, but HSE06 can overstate the gaps of such compounds, so either may be the nearer.", "The real crystal may be a metal, without these band edges.", "The remaining notes are on the crystal's structure and ground state.", "The gap depends on the magnetic order: on the k-points of the final runs in r²SCAN+U, an order with opposed spins at +3.5 meV per Fe has a gap about 0.4 eV wider than the given order's."]}, "run_times": {"this_property": ["r²SCAN+U single point with band energies, 7 runs (18 atoms, 192 k-points, spin-polarised): from 19 s (bands at 1 k-point) to 65 s (bands at 320 k-points) on 16 vCPUs (AMD EPYC), summing to 5.3 min.", "BoltzTraP2, band interpolation and Boltzmann transport (18 atoms, 5 bands, 682 irreducible k-points): 26 s on 4 vCPUs (AMD EPYC).", "Together these used 86 vCPU-minutes."]}}